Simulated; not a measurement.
{"formula": "C13H13F3N2O4S", "space_group": "P-1", "property": "orbital make-up of the electronic states", "method": {"name": "r²SCAN+rVV10, with Löwdin's projections of the states", "program": "our DFT code", "known_error": "In our tests on 61 crystals, our DFT code and VASP agreed within 0.05 eV on a centre and 1 point on a share nine times in ten, but another choice of orbitals often changes a share by 10 to 60% of itself, and typically moves a centre by 0.1 eV, or by 0.3 for an early metal's d and 0.7 for a metal's p."}, "notes": ["Our DFT code projects the states on free atoms' orbitals, made orthogonal by Löwdin's method, and our own script averages over energy, so counts and shares are approximate.", "A shell's centre is the mean energy of the middle 80% of its filled states, over all its element's atoms, and its marks are the means around their 10% and 90% points. Its count includes its share of the bonds, so a formally empty shell has one too.", "Energies are from the valence-band top, and states are counted down to −12 eV. A shell may have gaps between its marks, so its centre is a mean and needn't be a level. Weight in a distant band can pull a mark far out, and the centre too.", "The shares of the highest filled and the lowest empty state are means over any states that are degenerate with them. Those within 0.3 eV can differ, since a flatter band nearby can outweigh that state.", "The rest of the states lies in shells that aren't named, such as most elements' outer s, or in no orbital, as between the atoms.", "The remaining notes are on the crystal's structure and ground state.", "In a crystal of molecules, the gap in r²SCAN+rVV10 was typically 35 to 45% narrower than by G₀W₀ in our tests."], "caution": "Some of these results are doubtful; see the notes after them.", "values": {"filled_shells": {"C 2p": {"electrons_per_atom": 2.7, "centre_eV": -4.62, "lower_mark_eV": -9.3, "upper_mark_eV": -0.5}, "H 1s": {"electrons_per_atom": 0.7, "centre_eV": -5.09, "lower_mark_eV": -9.0, "upper_mark_eV": -2.4}, "O 2p": {"electrons_per_atom": 4.8, "centre_eV": -2.65, "lower_mark_eV": -6.1, "upper_mark_eV": -0.3}, "N 2p": {"electrons_per_atom": 2.9, "centre_eV": -5.66, "lower_mark_eV": -10.0, "upper_mark_eV": -1.5}, "S 3p": {"electrons_per_atom": 1.4, "centre_eV": -5.82, "lower_mark_eV": -9.7, "upper_mark_eV": -4.2}, "F 2p": {"electrons_per_atom": 5.1, "centre_eV": -5.79, "lower_mark_eV": -9.2, "upper_mark_eV": -3.9}}, "shares_within_0.3_eV_of_the_valence_band_top_percent": {"C 2p": 50, "O 2p": 48, "N 2p": 1, "the rest": 1}, "shares_within_0.3_eV_of_the_conduction_band_bottom_percent": {"C 2p": 57, "O 2p": 21, "N 2p": 17, "H 1s": 2, "the rest": 3}, "shares_of_the_highest_filled_state_percent": {"C 2p": 95, "O 2p": 4, "the rest": 1}, "shares_of_the_lowest_empty_state_percent": {"C 2p": 56, "O 2p": 22, "N 2p": 16, "H 1s": 2, "the rest": 4}}, "structure": {"cell": {"a": 6.142, "b": 8.673, "c": 13.71, "alpha": 79.62, "beta": 89.44, "gamma": 74.73}, "sites": [["C", "2i", 0.0425, 0.1972, 0.103], ["C", "2i", 0.0389, 0.7158, 0.2795], ["C", "2i", 0.0913, 0.3083, 0.569], ["C", "2i", 0.0974, 0.7705, 0.0937], ["C", "2i", 0.1306, 0.1628, 0.9353], ["C", "2i", 0.163, 0.4638, 0.7889], ["C", "2i", 0.1949, 0.8489, 0.4018], ["C", "2i", 0.1994, 0.1458, 0.0337], ["C", "2i", 0.1803, 0.7572, 0.1961], ["C", "2i", 0.1851, 0.7366, 0.9258], ["C", "2i", 0.1914, 0.3918, 0.622], ["C", "2i", 0.2551, 0.7218, 0.0235], ["C", "2i", 0.4016, 0.8811, 0.6712], ["H", "2i", 0.0185, 0.4958, 0.8344], ["H", "2i", 0.0979, 0.1864, 0.1793], ["H", "2i", 0.1253, 0.8888, 0.469], ["H", "2i", 0.1119, 0.2885, 0.4935], ["H", "2i", 0.1978, 0.5734, 0.7482], ["H", "2i", 0.1955, 0.9534, 0.3449], ["H", "2i", 0.2529, 0.1226, 0.8813], ["H", "2i", 0.3118, 0.3896, 0.8332], ["H", "2i", 0.309, 0.6965, 0.8725], ["H", "2i", 0.3102, 0.4632, 0.6015], ["H", "2i", 0.3659, 0.7714, 0.4179], ["H", "2i", 0.3754, 0.0921, 0.057], ["H", "2i", 0.4313, 0.6702, 0.0468], ["O", "2i", 0.1766, 0.2542, 0.3471], ["O", "2i", 0.3616, 0.781, 0.2152], ["O", "2i", 0.3824, 0.3961, 0.2234], ["O", "2i", 0.4509, 0.3842, 0.401], ["N", "2i", 0.0511, 0.7558, 0.3698], ["N", "2i", 0.1096, 0.3758, 0.715], ["S", "2i", 0.3771, 0.311, 0.3244], ["F", "2i", 0.1979, 0.8542, 0.6869], ["F", "2i", 0.3904, 0.9777, 0.5822], ["F", "2i", 0.443, 0.9627, 0.7401]], "relaxed_in": "r²SCAN+rVV10", "starting_structure": "a measured one from the Crystallography Open Database"}, "ground_state": {"method": "r²SCAN+rVV10", "program": "our DFT code", "energy_above_hull_meV_per_atom": 283, "magnetic_order": "none"}, "notes_on_the_results": {"notes": ["What a shell has below the lowest energy that is counted, as in the 2s bands of N, O and F, is left out, so its count can be short. That limit may run through a band here, so the marks and centres of N 2p may depend on it.", "The remaining notes are on the crystal's structure and ground state.", "Its volume ends 8% smaller than in the measured structure from which it began. The calculation leaves out thermal and zero-point expansion."]}, "run_times": {"this_property": ["Our DFT code, r²SCAN+rVV10 single point with density of states (72 atoms, 45 k-points, 350-point k-mesh for the density of states): 2.4 min on 16 vCPUs (AMD EPYC)."]}}